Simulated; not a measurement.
{"formula": "Y2MnGa8", "space_group": "P4/mmm", "property": "relaxed structure and formation energy", "method": {"name": "r²SCAN", "program": "dft", "known_error": "On magnetic metals in our tests, it missed measured formation enthalpies by 0.08 eV per atom and volumes by 2% on average. Its competing phases and elements may have used any of our builds. Put on one zero, their energies agreed within 0.13 meV per atom in nine of ten, but about one magnetic run in fifty ended in another state."}, "notes": ["A learned potential took the relaxation's first steps, and DFT finished it. No distortion of lower symmetry was looked for, except any that an order of spins or orbitals brings, so the crystal may be unstable against one.", "The hull is built from a list of measured and predicted phases of these elements, in the same method. Most of those were relaxed by a learned potential and then loosely by DFT, which in a few left the potential's cell as it was.", "In our tests the cohesive energies of 22 transition metals missed by 0.4 eV per atom on average, and a compound carries its elements' errors in proportion.", "The states at the Fermi level are averaged over about 0.1 eV.", "A label such as Ga1 counts that element's sites, in the structure's order.", "The formation energy is relative to hcp Y (ferromagnetic in r²SCAN, unlike the real metal; the moments lower that metal by about 40 meV per Y atom), antiferromagnetic δ-Mn (lower in r²SCAN than its usual form) and α-Ga.", "Our list of phases has no other structure of this formula, so none was compared.", "r²SCAN can give a metal moments that are too large, or that the real one lacks, and can choose the wrong order."], "values": {"formation_energy_eV_per_atom": -0.439, "energy_above_hull_meV_per_atom": 47, "cohesive_energy_eV_per_atom": 3.55, "band_gap_eV": 0.0, "states_at_fermi_level_per_eV_per_atom": 0.32, "unenhanced_sommerfeld_coefficient_mJ_per_K2_per_mol_of_atoms": 0.75, "density_g_per_cm3": 6.46, "volume_Å3_per_atom": 18.48, "magnetic_order": "antiferromagnetic", "kind_of_order_is_decided_in_this_method": true, "net_moment_μB_per_formula_unit": 0.0, "dimensions_of_bonding": 3, "is_polar": false, "nearest_neighbours_Å": {"Mn–Ga": 2.52, "Ga–Ga": 2.66, "Y–Ga": 3.0}, "neighbours": {"Y": "12 Ga (4 at 3.00, 4 at 3.01 and 4 at 3.02 Å)", "Mn": "8 Ga at 2.52 Å [cube]", "Ga1": "4 Y at 3.01 Å and 8 Ga (4 at 3.02 and 4 at 3.04 Å) [cuboctahedron]", "Ga2": "8 Ga (4 at 2.98 and 4 at 3.04 Å) and 4 Y at 3.02 Å [cuboctahedron]", "Ga3": "2 Mn at 2.52 Å, 7 Ga (1 at 2.66, 2 at 2.98 and 4 at 3.02 Å) and 2 Y at 3.00 Å"}, "shortest_distances_of_other_pairs_Å": {"Y–Mn": 3.44}, "lowest_mixture_of_other_formulas": [{"formula": "Y2Ga5", "space_group": "C2/m", "share_of_atoms": 0.424, "formation_energy_eV_per_atom": -0.669, "structure_is_by_analogy": true}, {"formula": "MnGa4", "space_group": "Im-3m", "share_of_atoms": 0.303, "formation_energy_eV_per_atom": -0.14, "structure_is_from": "the Materials Project"}, {"formula": "Y2MnGa6", "space_group": "Fm-3m", "share_of_atoms": 0.273, "formation_energy_eV_per_atom": -0.586, "structure_is_by_analogy": true}], "energy_above_that_mixture_meV_per_atom": 47}, "structure": {"cell": {"a": 4.277, "c": 11.111}, "sites": [["Y", "2g", 0, 0, 0.3092], ["Mn", "1a", 0, 0, 0], ["Ga", "2e", 0, 0.5, 0.5], ["Ga", "2h", 0.5, 0.5, 0.3062], ["Ga", "4i", 0, 0.5, 0.1198]], "relaxed_in": "r²SCAN", "before_relaxation": {"source": "a calculated one, made by putting other elements into a structure from the Materials Project or the Crystallography Open Database and relaxing it with the learned potential PET-OMat", "space_group": "P4/mmm", "cell": {"a": 4.288, "c": 11.223}, "sites": [["Y", "2g", 0, 0, 0.3074], ["Mn", "1a", 0, 0, 0], ["Ga", "2e", 0, 0.5, 0.5], ["Ga", "2h", 0.5, 0.5, 0.3119], ["Ga", "4i", 0, 0.5, 0.1188]]}}, "run_times": {"relaxation_and_ground_state": ["r²SCAN single point, 2 runs (11 atoms, spin-polarised): 10 s (50 k-points) and 15 s (256 k-points, light settings) on 4 vCPUs (AMD EPYC).", "r²SCAN single point, 8 runs (spin-polarised): from 9 s (22 atoms, 128 k-points, light settings) to 19 s (22 atoms, 256 k-points) on 16 vCPUs (AMD EPYC), summing to 1.9 min.", "r²SCAN relaxation, 4 runs (spin-polarised): from 8 s (11 atoms, 196 k-points, 5 steps) to 38 s (22 atoms, 256 k-points, 4 steps) on 16 vCPUs (AMD EPYC), summing to 84 s.", "r²SCAN single point with band energies (22 atoms, 256 k-points, bands at 60 k-points, spin-polarised): 35 s on 16 vCPUs (AMD EPYC).", "Together these used 65 vCPU-minutes."]}}